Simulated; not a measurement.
{"formula": "LaMgMnSi2", "space_group": "I-4m2", "property": "magnetocrystalline anisotropy and orbital moments", "method": {"name": "r²SCAN with spin–orbit coupling, in the projected form, by second variation, summed by tetrahedra", "program": "dft", "known_error": "On 20 ferromagnetic metals in our tests, given their measured structures and orders, it had the measured easy direction for 16 and the anisotropy constant within a factor of two for 10, but another order can reverse its sign. r²SCAN has no unique form for spins that can tilt. On 60 random magnets with small cells, in the DFT code but with smearing, older PAW data and coarser k-meshes, the spin–orbit part in its multicollinear form, which we trust less, differed from the projected form's by a median of 21%, and had the other sign for 6. In the projected form, second variation came within 10% of self-consistent runs for 56 of the 58 of those that had both."}, "notes": ["The anisotropy is for 0 K, and includes the dipolar energy. We haven't tested the orbital moments against measurements.", "The remaining notes are on the crystal's structure and ground state.", "r²SCAN can give a metal moments that are too large, or that the real one lacks, and can choose the wrong order."], "structure": {"cell": {"a": 4.26, "c": 10.998}, "sites": [["La", "2a", 0, 0, 0], ["Mg", "2c", 0, 0.5, 0.25], ["Mn", "2d", 0, 0.5, 0.75], ["Si", "4e", 0, 0, 0.3889]], "relaxed_in": "r²SCAN", "starting_structure": "a calculated one from the Open Quantum Materials Database"}, "values": {"anisotropy_constant_MJ_per_m3": -0.1, "anisotropy_energy_meV_per_magnetic_atom": -0.063, "easy_plane_at_right_angles_to": "c", "direction_is_clear_of_the_k_point_error": true, "field_that_turns_it_out_of_the_plane_T": 0.61, "spin_magnetisation_T": 0.42, "orbital_moments_μB": {"spins along c": {"La": -0.001, "Mn": 0.012}, "spins along a": {"La": -0.012, "Mn": 0.012}}}, "ground_state": {"method": "r²SCAN", "program": "dft", "energy_above_hull_meV_per_atom": 21, "magnetic_order": "ferromagnetic"}, "notes_on_the_results": {"notes": ["Spin–orbit coupling is added to the collinear state by second variation. In r²SCAN the spin moments within atomic spheres are La −0.06, Mg −0.03, Mn 3.77, Si −0.06 μB.", "The spins lie in the plane at right angles to c. Along c they cost 0.063 meV per magnetic atom more, so K = −0.101 MJ/m³, to within about 0.029 from the k-points and how they are summed.", "In meV per magnetic atom, the energy along a less that along c is made of −0.042 from spin–orbit coupling in second variation with smearing, −0.003 from removing the smearing and −0.018 from the dipolar fields between the atoms (without a sample's shape). Half the change in each element's spin–orbit energy is La −0.035, Mg +0.001, Mn −0.017, Si +0.008. That splits what two elements cause together equally between them, and would add up to the first part if second order were exact.", "Orbital moments are means over a site's atoms, projected on orthogonalised (Löwdin) atomic orbitals, in second variation, and positive where parallel to the atom's spin.", "As a magnet it has no easy axis, and so no magnetic hardness.", "The dipolar part is summed over the spin density of the run without spin–orbit coupling. It leaves out each atom's field on itself, taking an atom to be all the points that lie nearest to it. With touching spheres as the atoms, it would be −0.017 meV per magnetic atom, in place of −0.018.", "In its projected form, r²SCAN sees the spin density only along the direction that is being tested, so a tilt of the spins away from that direction has no exchange field.", "The finest k-mesh has 3,456 points. The directions' energies are summed on it by tetrahedra, which have no smearing but converge more slowly with the k-mesh. The density, the spin and orbital moments and the elements' shares have a Gaussian smearing of 0.1 eV. The PAW data and the cutoff, of 528 eV, are the defaults of the DFT code."]}, "run_times": {"this_property": ["r²SCAN single point (5 atoms, 432 k-points, spin-polarised): 33 s on 4 vCPUs (Intel Xeon).", "NumPy and SciPy, dipolar sum over the spin density: 4 s on 4 vCPUs (Intel Xeon).", "r²SCAN single point with force-theorem magnetic anisotropy, continued from the converged state (5 atoms, 432 k-points, 3,456-point k-mesh for the non-self-consistent bands, spin-polarised): 3.5 min on 4 vCPUs (Intel Xeon).", "Together these used 16 vCPU-minutes."]}}